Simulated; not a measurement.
{"material": "amorphous Mg₀.₅Ti₀.₅O₁.₀₉N₀.₂₇ on GaN", "family": "amorphous insulators on GaN and silicon carbide", "design": {"channel": "GaN", "host": "Mg", "guest": "Ti", "share": 0.5, "nitrogen": 0.2}, "what": "one cell of amorphous Mg₀.₅Ti₀.₅O₁.₀₉N₀.₂₇", "formula": "Mg25Ti25N14O54", "method": "Quenched from the melt with the learned potential PET-MAD, which also gave the vibrations, and relaxed with its cell in r²SCAN (our DFT code). The gap with vibrations is from one snapshot, so its difference from the gap at rest is noisy. A gap is at Γ. It passes over one filled level for every 20 anions, and up to as many empty ones that are spread over fewer than ten atoms. The optical permittivity is from r²SCAN in VASP.", "check_against_measurements": {"summary": "Barriers for holes were compared with 18 photoemission values from three groups, mostly of simple oxides on GaN. A change of insulator within one group's values was 0.63 eV off, against 1.03 eV for predicting no change, but among the metal oxides alone it was hardly better than predicting no change. Barriers for electrons failed the same check (1.6 eV off, no better than no change), and oxynitrides, the interface's own dipole and the other properties are unchecked.", "properties": {"barrier for holes": {"bar": "missed, with an error in a change of 0.63 eV, where 0.5 was allowed and predicting no change gives 1.03", "least_change_taken_as_resolved": "0.65 eV"}}, "failed": {"barrier for electrons": "an error in a change of 1.63 eV, against a bar of 0.50 and 1.60 for predicting no change"}}, "known_limit": "Against 12 measured cases on GaN and SiC, ten of this method's conduction edges were within about 0.8 eV, as often high as low. MgO's was about 3 eV too low, and that of an oxide of Al and Ti 1.5 eV too high. So a change in the barrier for electrons between insulators was no better than predicting none.", "caveats": ["By our own rule, a cell is partly crystallised if its cations' strongest Bragg peak is over half a perfect crystal's. Glassy ones have 0.15 to 0.4 of it, and some lie between.", "The hybrid's gaps of these glasses can miss those of real films by about 2 eV either way. Silica's is 9.9 eV against a measured 8.9 (Afanas'ev and Stesmans, 2000), and MgO's barriers on GaN are 2.3 eV for holes and 0.1 for electrons, against a measured 1.2 and 2.8 (Supardan and colleagues, 2019)."], "quench_ps": 13.8, "partly_crystallised": false, "density_g_cm3": 3.232, "optical_permittivity_zz": 4.445, "gap_ev": {"r2scan": 2.935, "hse06": 3.897, "dielectric_dependent_pbe0": 4.44, "dielectric_dependent_pbe0_with_vibrations": 4.104}, "cations": {"Mg": {"anions_around": 4.68, "median_bond_angstrom": 2.043}, "Ti": {"anions_around": 5.08, "median_bond_angstrom": 1.944}}, "largest_force_left_ev_angstrom": 0.054, "structure_from_learned_potential": {"lattice_angstrom": [[11.364, 0.0, 0.0], [0.0, 11.364, 0.0], [0.0, 0.0, 11.364]], "sites_fractional": [["Mg", 0.7093, 0.7428, 0.886], ["O", 0.4229, 0.0243, 0.3256], ["Mg", 0.211, 0.6941, 0.4454], ["O", 0.2909, 0.9842, 0.8257], ["O", 0.6539, 0.2159, 0.6292], ["O", 0.821, 0.2435, 0.1979], ["O", 0.7744, 0.0254, 0.3594], ["Mg", 0.0666, 0.0241, 0.2013], ["O", 0.1052, 0.898, 0.6918], ["Mg", 0.5201, 0.1213, 0.6728], ["N", 0.54, 0.2851, 0.0719], ["Ti", 0.7898, 0.0854, 0.211], ["N", 0.2909, 0.2353, 0.9546], ["N", 0.6941, 0.4384, 0.2695], ["Ti", 0.1059, 0.3753, 0.7492], ["O", 0.5447, 0.7798, 0.9231], ["O", 0.35, 0.2218, 0.1969], ["O", 0.545, 0.9566, 0.6939], ["O", 0.3445, 0.7872, 0.0585], ["O", 0.434, 0.77, 0.5849], ["O", 0.8244, 0.1239, 0.8569], ["O", 0.8046, 0.6447, 0.2781], ["O", 0.808, 0.9776, 0.6257], ["O", 0.0418, 0.6324, 0.5494], ["O", 0.5076, 0.5551, 0.655], ["Mg", 0.4986, 0.8691, 0.0608], ["Ti", 0.3373, 0.8737, 0.2872], ["O", 0.7983, 0.6956, 0.0367], ["Mg", 0.1295, 0.9424, 0.521], ["Mg", 0.8707, 0.3731, 0.5742], ["Ti", 0.4493, 0.6246, 0.5263], ["Ti", 0.6861, 0.3328, 0.1404], ["Ti", 0.6648, 0.8894, 0.6148], ["O", 0.5604, 0.5821, 0.4001], ["Ti", 0.3654, 0.0904, 0.9178], ["O", 0.1053, 0.1728, 0.1189], ["Mg", 0.9811, 0.6439, 0.2398], ["Ti", 0.7351, 0.5834, 0.1361], ["O", 0.2179, 0.4075, 0.1319], ["O", 0.0098, 0.7798, 0.1354], ["O", 0.3406, 0.6987, 0.8032], ["Mg", 0.8602, 0.4707, 0.8895], ["Mg", 0.0018, 0.6051, 0.738], ["O", 0.2038, 0.9109, 0.2016], ["Ti", 0.914, 0.3774, 0.2741], ["O", 0.9572, 0.4859, 0.1636], ["N", 0.7398, 0.4345, 0.0285], ["N", 0.8736, 0.8751, 0.898], ["Ti", 0.0745, 0.2126, 0.4831], ["O", 0.1834, 0.6261, 0.0925], ["Mg", 0.2933, 0.3712, 0.5427], ["N", 0.42, 0.4682, 0.2383], ["O", 0.1543, 0.5452, 0.7682], ["Mg", 0.487, 0.7937, 0.7587], ["Mg", 0.1515, 0.0597, 0.7434], ["Ti", 0.3783, 0.3794, 0.1022], ["Ti", 0.893, 0.0377, 0.4708], ["Mg", 0.6884, 0.5999, 0.6656], ["Mg", 0.9367, 0.8906, 0.7303], ["N", 0.7088, 0.4525, 0.5551], ["O", 0.8954, 0.7303, 0.6938], ["Ti", 0.4067, 0.1862, 0.4089], ["Mg", 0.4921, 0.6586, 0.251], ["Mg", 0.0671, 0.486, 0.4499], ["O", 0.4448, 0.0335, 0.0483], ["O", 0.1497, 0.1032, 0.5714], ["O", 0.0239, 0.0644, 0.374], ["O", 0.9666, 0.8764, 0.4906], ["N", 0.4671, 0.3433, 0.4891], ["O", 0.1228, 0.2246, 0.7763], ["O", 0.5012, 0.8357, 0.2332], ["N", 0.2944, 0.5655, 0.5484], ["O", 0.118, 0.5997, 0.3341], ["N", 0.9114, 0.1864, 0.5434], ["O", 0.0554, 0.3655, 0.928], ["O", 0.6583, 0.7623, 0.7109], ["O", 0.334, 0.7041, 0.3122], ["Ti", 0.4022, 0.3319, 0.8445], ["Ti", 0.5301, 0.4061, 0.3427], ["N", 0.3039, 0.3841, 0.7261], ["Ti", 0.9055, 0.0281, 0.9472], ["Ti", 0.4892, 0.1569, 0.1586], ["Ti", 0.1242, 0.219, 0.9648], ["O", 0.4147, 0.1025, 0.5421], ["O", 0.7659, 0.6825, 0.5063], ["Ti", 0.9176, 0.7289, 0.5384], ["Ti", 0.6, 0.4611, 0.9167], ["O", 0.458, 0.1683, 0.8182], ["O", 0.9401, 0.4345, 0.7275], ["O", 0.1146, 0.8019, 0.9373], ["O", 0.0589, 0.0657, 0.9133], ["O", 0.2662, 0.8746, 0.4417], ["O", 0.2562, 0.2473, 0.412], ["O", 0.8931, 0.4677, 0.4187], ["O", 0.9022, 0.0195, 0.1206], ["O", 0.5483, 0.2325, 0.3069], ["Mg", 0.0862, 0.4953, 0.0369], ["Mg", 0.2179, 0.8268, 0.8045], ["O", 0.6435, 0.0502, 0.1685], ["N", 0.4267, 0.4713, 0.9564], ["Ti", 0.9485, 0.7525, 0.9855], ["N", 0.0427, 0.3152, 0.3381], ["Mg", 0.7965, 0.1442, 0.6905], ["O", 0.9728, 0.6035, 0.9173], ["Mg", 0.4154, 0.6596, 0.9624], ["Mg", 0.1861, 0.2718, 0.2388], ["Ti", 0.7384, 0.5468, 0.4067], ["Mg", 0.4251, 0.9305, 0.5219], ["N", 0.5653, 0.3687, 0.7932], ["O", 0.1048, 0.3612, 0.5711], ["O", 0.5872, 0.621, 0.1125], ["O", 0.5977, 0.8988, 0.4735], ["Mg", 0.2516, 0.5557, 0.2351], ["Ti", 0.3055, 0.5546, 0.7166], ["O", 0.7066, 0.5652, 0.837], ["Ti", 0.5866, 0.3647, 0.6174], ["Mg", 0.5944, 0.9563, 0.3157], ["Ti", 0.1852, 0.7817, 0.0789]]}, "structure_after_r2scan": {"lattice_angstrom": [[11.4, -0.149, -0.031], [-0.149, 11.362, 0.117], [-0.031, 0.117, 11.364]], "sites_fractional": [["Mg", 0.71, 0.7425, 0.8872], ["O", 0.4232, 0.0252, 0.3301], ["Mg", 0.2126, 0.694, 0.4495], ["O", 0.2914, 0.9827, 0.8239], ["O", 0.6549, 0.2168, 0.633], ["O", 0.8235, 0.2494, 0.2036], ["O", 0.7732, 0.0229, 0.3581], ["Mg", 0.0603, 0.0085, 0.192], ["O", 0.1063, 0.8936, 0.6923], ["Mg", 0.5202, 0.1194, 0.678], ["N", 0.5371, 0.2925, 0.0712], ["Ti", 0.7937, 0.0904, 0.2119], ["N", 0.2885, 0.2275, 0.9515], ["N", 0.6896, 0.4402, 0.2717], ["Ti", 0.1017, 0.3738, 0.7543], ["O", 0.5468, 0.783, 0.9217], ["O", 0.3455, 0.2247, 0.1913], ["O", 0.5495, 0.9567, 0.6962], ["O", 0.3456, 0.7696, 0.0591], ["O", 0.4353, 0.7712, 0.5814], ["O", 0.8278, 0.1219, 0.8513], ["O", 0.815, 0.6407, 0.2784], ["O", 0.8107, 0.9764, 0.6243], ["O", 0.0466, 0.6353, 0.5527], ["O", 0.5055, 0.5588, 0.655], ["Mg", 0.4947, 0.8673, 0.0586], ["Ti", 0.34, 0.8742, 0.29], ["O", 0.806, 0.6912, 0.0352], ["Mg", 0.1312, 0.9394, 0.5227], ["Mg", 0.8644, 0.3708, 0.577], ["Ti", 0.4503, 0.627, 0.5235], ["Ti", 0.6853, 0.3334, 0.1454], ["Ti", 0.6652, 0.8926, 0.6137], ["O", 0.5621, 0.5835, 0.4], ["Ti", 0.3651, 0.0867, 0.9183], ["O", 0.1037, 0.1655, 0.117], ["Mg", 0.9952, 0.6466, 0.2281], ["Ti", 0.7384, 0.5829, 0.1389], ["O", 0.217, 0.4106, 0.1293], ["O", 0.0099, 0.7999, 0.1316], ["O", 0.3435, 0.6979, 0.7998], ["Mg", 0.8523, 0.4799, 0.8886], ["Mg", 0.0076, 0.6048, 0.7375], ["O", 0.2119, 0.9091, 0.197], ["Ti", 0.918, 0.3787, 0.2791], ["O", 0.9568, 0.485, 0.1638], ["N", 0.7413, 0.4353, 0.0331], ["N", 0.8746, 0.8703, 0.8923], ["Ti", 0.0706, 0.2188, 0.485], ["O", 0.1561, 0.6308, 0.1109], ["Mg", 0.2923, 0.37, 0.5437], ["N", 0.4176, 0.4714, 0.2387], ["O", 0.1578, 0.5412, 0.7656], ["Mg", 0.4907, 0.7924, 0.7551], ["Mg", 0.1514, 0.058, 0.7419], ["Ti", 0.3764, 0.3829, 0.105], ["Ti", 0.8959, 0.0381, 0.4649], ["Mg", 0.6878, 0.6011, 0.6675], ["Mg", 0.9364, 0.8864, 0.724], ["N", 0.7071, 0.4548, 0.5591], ["O", 0.8948, 0.7237, 0.6916], ["Ti", 0.4061, 0.1881, 0.4152], ["Mg", 0.4938, 0.6631, 0.2504], ["Mg", 0.0647, 0.4895, 0.4564], ["O", 0.4425, 0.0324, 0.0524], ["O", 0.1403, 0.1003, 0.5678], ["O", 0.0158, 0.0661, 0.3611], ["O", 0.9668, 0.8777, 0.4923], ["N", 0.4677, 0.3448, 0.4922], ["O", 0.1144, 0.2203, 0.7753], ["O", 0.5017, 0.8414, 0.2317], ["N", 0.2962, 0.5627, 0.5485], ["O", 0.1184, 0.6013, 0.3394], ["N", 0.9085, 0.1891, 0.5367], ["O", 0.0637, 0.3629, 0.927], ["O", 0.6599, 0.7625, 0.7086], ["O", 0.3392, 0.7042, 0.3194], ["Ti", 0.3987, 0.3289, 0.8464], ["Ti", 0.5274, 0.4094, 0.3435], ["N", 0.3039, 0.3801, 0.7271], ["Ti", 0.9039, 0.0242, 0.9431], ["Ti", 0.484, 0.1612, 0.1581], ["Ti", 0.1229, 0.2122, 0.9625], ["O", 0.4124, 0.1015, 0.5485], ["O", 0.7686, 0.6817, 0.5021], ["Ti", 0.9205, 0.7268, 0.5367], ["Ti", 0.5968, 0.4551, 0.9232], ["O", 0.4605, 0.1681, 0.8222], ["O", 0.9391, 0.4332, 0.729], ["O", 0.1205, 0.7972, 0.935], ["O", 0.0593, 0.0574, 0.9146], ["O", 0.2645, 0.8741, 0.4419], ["O", 0.2582, 0.2469, 0.4122], ["O", 0.8914, 0.4643, 0.4231], ["O", 0.8935, 0.0216, 0.1137], ["O", 0.5398, 0.2381, 0.3085], ["Mg", 0.0831, 0.4926, 0.0363], ["Mg", 0.2215, 0.8236, 0.8014], ["O", 0.6435, 0.0709, 0.1721], ["N", 0.424, 0.4707, 0.9531], ["Ti", 0.9531, 0.7536, 0.9821], ["N", 0.0483, 0.32, 0.3387], ["Mg", 0.798, 0.1402, 0.685], ["O", 0.9761, 0.6027, 0.9152], ["Mg", 0.4216, 0.6578, 0.9565], ["Mg", 0.1829, 0.2675, 0.2355], ["Ti", 0.7403, 0.5481, 0.4061], ["Mg", 0.4266, 0.9328, 0.5189], ["N", 0.5639, 0.3692, 0.796], ["O", 0.1045, 0.3603, 0.5723], ["O", 0.5923, 0.6259, 0.1164], ["O", 0.5969, 0.9049, 0.473], ["Mg", 0.2487, 0.5562, 0.239], ["Ti", 0.3105, 0.5513, 0.716], ["O", 0.7018, 0.5659, 0.8408], ["Ti", 0.5873, 0.3636, 0.6204], ["Mg", 0.5938, 0.9637, 0.315], ["Ti", 0.1871, 0.7823, 0.0788]]}, "run_times": ["r²SCAN and HSE06 on the channel's crystal in our DFT code (4 atoms): 11 s on 16 vCPUs (Intel Xeon).", "melt, quench and vibrations of the glass with PET-MAD, 6 runs (118 atoms): 1,905 to 3,547 s each on 4 vCPUs (AMD EPYC).", "r²SCAN relaxation of the glass in our DFT code, 6 runs (118 atoms): 216 to 549 s each on 16 vCPUs (AMD EPYC).", "levels of the glass in our DFT code, once with HSE06 and twice with dielectric-dependent PBE0, 6 runs (118 atoms): 353 to 634 s each on 16 vCPUs (AMD EPYC).", "melt and quench of the insulator on the channel with PET-MAD, 10 runs (299 atoms): 1,092 to 2,667 s each on 16 vCPUs (AMD EPYC).", "r²SCAN relaxation of the stack in our DFT code, 10 runs (389 atoms): 417 to 727 s each on 16 vCPUs (AMD EPYC, Intel Xeon)."]}